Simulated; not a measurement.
{"formula": "Mg3P2", "space_group": "Ia-3", "property": "self-trapping of a carrier as a small polaron", "of": {"carrier": "electron"}, "method": {"name": "r²SCAN supercell at one k-point, searched from several distortions in PBEsol, with the carrier's self-interaction avoided by taking its energy from an orbital of the distorted, neutral cell and its forces from a run with a twentieth of it", "program": "VASP 6.6.1, with our DFT code for the permittivities", "known_error": "In 34 cases in oxides and halides, of which only three were free holes, it agreed with measurement on whether a carrier traps itself."}, "notes": ["A starting distortion around a single atom was calculated for Mg, and for no other element.", "The remaining notes are on the crystal's structure and ground state.", "The gap in r²SCAN is typically 20 to 30% too narrow, by our tests."], "structure": {"cell": {"a": 12.011}, "sites": [["Mg", "48e", 0.1038, 0.1362, 0.6299], ["P", "8a", 0, 0, 0], ["P", "24d", 0.2737, 0, 0.25]], "relaxed_in": "r²SCAN", "starting_structure": "a measured one from the Crystallography Open Database"}, "values": {"trapping_energy_eV": 0.0}, "ground_state": {"method": "r²SCAN", "program": "our DFT code", "energy_above_hull_meV_per_atom": 0, "magnetic_order": "none"}, "notes_on_the_results": {"notes": ["The supercell has 80 atoms, and its images lie 12.0 Å apart. In that cell, at one mean-value k-point, away from Γ, VASP relaxed two starting distortions with PBEsol, in which none bound the electron, and then the likeliest of them with r²SCAN. In r²SCAN, at that k-point, the undistorted cell's lowest empty orbital is 68% on Mg and 32% on P, counting only what lies within spheres about the atoms, which would miss much of it if it is s-like.", "No self-trapped electron was found. From the likeliest starting structure it spread too far to count as localised in both functionals, even when the forces that it exerts on the atoms were artificially increased. So the trapping energy is given as 0. A large polaron, wider than the cell, isn't ruled out."]}, "run_times": {"this_property": ["Our DFT code, r²SCAN single point (40 atoms, 3×3×3 k-mesh): 14 s on 4 vCPUs (AMD EPYC).", "Our DFT code, r²SCAN DFPT Γ-point phonons, permittivity and Born charges with their ground state (40 atoms, 3×3×3 k-mesh, further k-points of its own for the field's response): 2.4 min on 16 vCPUs (AMD EPYC)."]}}